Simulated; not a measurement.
{"formula": "Ba4Ru3O10", "space_group": "Cmce", "property": "the elastic constants, and the bulk, shear and Young's moduli", "method": {"name": "small strains, starting from the crystal as relaxed in BLYP", "program": "our DFT code", "run_in": "BLYP", "as_run": ["Our DFT code strained the relaxed crystal, in BLYP."], "in_general": "The cell is strained slightly along each independent direction, its atoms are relaxed, and the elastic constants are read from the stresses, in the ground state's own method and magnetic order. The moduli are Hill's means for a dense polycrystal at 0 K. They say how a perfect crystal gives at first, and nothing of when it yields or breaks. Our DFT code, VASP or ABINIT gives the forces and stresses, and our own scripts fit the constants to them. Outside our DFT code they also relax the atoms, and they correct VASP's stress for its cutoff."}, "notes": ["Our DFT code strained the relaxed crystal, in BLYP."], "structure": {"cell": {"a": 5.906, "b": 13.472, "c": 13.475}, "sites": [["Ba", "8f", 0, 0.0373, 0.3602], ["Ba", "8f", 0, 0.2402, 0.1112], ["Ru", "4a", 0, 0, 0], ["Ru", "8f", 0, 0.1233, 0.8491], ["O", "8e", 0.25, 0.3797, 0.25], ["O", "8f", 0, 0.0361, 0.1506], ["O", "8f", 0, 0.2313, 0.3504], ["O", "16g", 0.2273, 0.11, 0.9623]], "relaxed_in": "BLYP", "starting_structure": "a calculated one from the Materials Project"}, "values": {"bulk_modulus_in_GPa": 89, "shear_modulus_in_GPa": 34, "Young's_modulus_in_GPa": 91}, "notes_on_the_results": {"notes": ["Elastic constants in GPa (atoms relaxed under strains of about 1%, x along a and y in the plane of a and b): C₁₁ = 149, C₁₂ = 68.2, C₁₃ = 54.7, C₂₂ = 158, C₂₃ = 71.3, C₃₃ = 117, C₄₄ = 44.7, C₅₅ = 27.3, C₆₆ = 26.6.", "A polycrystal, by Hill's mean: bulk modulus 89.0 GPa, shear modulus 34.1 GPa, Young's modulus 90.7 GPa, Poisson's ratio 0.33."]}, "run_times": {"this_calculation": ["Our DFT code, BLYP relaxation in a fixed cell for the elastic constants, 7 runs (34 atoms, 500 k-points, spin-polarised): from 7.9 min (4 steps) to 1.7 h (8 steps) on 16 vCPUs (AMD EPYC), summing to 5.7 h.", "Our DFT code, BLYP single point for the elastic constants (34 atoms, 500 k-points, spin-polarised): 3.9 min on 16 vCPUs (AMD EPYC).", "Together these used 92 vCPU-hours."]}}